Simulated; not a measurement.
{"fragment": "SiH3SiH2", "formula": "Si2H5", "covered_by": "Si*, 14 in the cell, or 13.4 a nm²", "face": "δ-Ni₂Si(100)", "about": "Part of a network of reactions for the thermal atomic layer deposition of Ni2Si on itself. The slab was cut from the crystal at rev-vdW-DF2's lattice (a = 5.016, b = 3.715, c = 7.040 Å), and is 6.9 Å thick, with its lowest 44% of atoms held and Ni outermost. In rev-vdW-DF2 it had the lowest surface energy, by only 1 to 3%, of 57 endings of 9 low-index faces that aren't polar, each in its smallest cell, at chemical potentials midway between those of the film's equilibria with its two neighbouring solids. In rev-vdW-DF2's tests of this slab with Cl, CO and an adatom, a finer k-mesh than the energies' moved an energy of adsorption by up to 0.007 eV (0.5%), a wider cell (where the site was the same) by 0.009 eV (0.7%), and more held layers by 0.07 eV (5.0%), where the percentages are of those energies' mean size. The film is taken to be this form of the crystal, though it may grow in another, or be amorphous.", "method": "Plane-wave PAW DFT in our DFT code. rev-vdW-DF2 made the structures and vibrations, from starts that learned potentials proposed, and r²SCAN+rVV10, optB88-vdW and RPBE are single points on those structures. optB88-vdW is close kin to rev-vdW-DF2, so their agreement shows little. RPBE has no dispersion, so it binds large fragments too weakly, to the slab and to each other. A star marks what is adsorbed. Energies are electronic, with no zero-point energy unless they say so. PET-MAD ran with D3 dispersion. The slab is Ni48Si24, with its lowest 32 atoms held, in a cell of 1.05 nm² by 25 Å, with a dipole correction. Its k-mesh is 2×2 shifted for structures and 3×3 for energies, which are extrapolated from a Gaussian smearing of 0.2 eV. Each energy had a search for lower electronic states. rev-vdW-DF2's also tested for a magnet, and the other methods have spin only where it found one. In a bond or a structure the slab's atoms are marked (s) and the layer's (l), and z is from the slab's highest atom under the layer alone. Atoms count as bonded within 1.22 times the sum of their covalent radii plus 0.1 Å, and hollows of different stacking aren't told apart. Wavenumbers are with the slab held still, so by the reduced mass the stretch of a bond to one of its atoms is too low, by up to about half where that atom is much the lighter. The layer is held still too, so the stretch of a heavy atom's bond to one of its light atoms can be several times too low. The layer serves as the surface. Its atoms stay near their places in the lowest arrangement found in which all touch the slab, and none of the slab's moves by over about 1.8 Å. Each energy is taken against that layer alone. Whatever the equation names is added to the whole layer. Whether such a layer would form, or last at a process's temperature, isn't tested here.", "the_layer_alone_in_rev-vdW-DF2": {"copies_by_their_bonds": {"Si to 2 Ni": 4, "Si to 3 Ni and 2 Si": 4, "Si to 2 Ni and 1 Si": 2, "Si to 3 Ni and 1 Si": 2, "Si to 1 Ni": 2}, "contacts_of_bonding_length_between_copies": {"Si–Si": 18}}, "known_errors": ["Against 9 binding energies of H, O and small molecules on Ru, Rh and Ir, derived from measurements, the mean absolute error was 0.33 eV (29% of the mean size) in rev-vdW-DF2, 0.49 (43%) in r²SCAN+rVV10, 0.33 (29%) in optB88-vdW and 0.29 (25%) in RPBE. In rev-vdW-DF2, all of them were too strong. RPBE's error is mostly that of NH₃ and two alkanes, which it binds too weakly or not at all. In rev-vdW-DF2, 7 differences between them of over 0.2 eV (0.61 on average) were 25% off, and 100% had the right sign. So rev-vdW-DF2 missed our pass mark (0.2 eV and 25%, with differences under 50% off and 85% right in sign). Trends between faces are barely tested. No measured case had a halogen, a precursor or a large ligand, or was on Mo or a compound.", "That check is of clean faces. Among spectators only two values were checked, water's binding among O on Ru and CO's barrier to burning among O on Rh (with 0.44 of a layer, against the measured 0.5), and the mean absolute error was 0.18 eV (20% of the mean size) in rev-vdW-DF2, 0.33 (37%) in r²SCAN+rVV10, 0.18 (21%) in optB88-vdW and 0.27 (30%) in RPBE. These are too few for a pass.", "A lower arrangement may exist. A fragment that is no step's reactant has seldom had such a start.", "Of 161 random states and tops on covered faces, a search twice as long from another seed found one lower by over 0.1 eV for 29 (18%), by 1.12 eV at most, and only a higher one for 25. It found one for 1 of the 2 that had none.", "In 14 random cases with no spin in the narrower cells, VASP's r²SCAN+rVV10 gave the saddles' heights over their two ends within 0.008 eV of this program's on average (1.0% of their mean size), and 0.04 eV at worst."], "search": "The learned potential PET-MAD relaxed 40 starts, and then 16 changes to the lowest. Another learned potential relaxed the lowest again, with more starts. DFT relaxed 3 of the proposed structures.", "reaction": "2 SiH4(g) → SiH3SiH2* + 1.5 H2(g)", "its_energy_eV": {"covered": {"rev-vdW-DF2": -1.07, "r²SCAN+rVV10": -1.29, "optB88-vdW": -1.04, "RPBE": -0.4, "range": "0.89 eV, 94% of their mean size (0.25 eV without RPBE)", "signs": "agree"}, "clean": {"rev-vdW-DF2": -2.75, "r²SCAN+rVV10": -3.12, "optB88-vdW": -2.46, "RPBE": -1.85}}, "rise_from_the_clean_face_eV": {"rev-vdW-DF2": 1.69, "r²SCAN+rVV10": 1.83, "optB88-vdW": 1.42, "RPBE": 1.45, "range": "0.41 eV, 26% of their mean size (0.41 eV without RPBE)", "signs": "agree"}, "in_rev-vdW-DF2": {"bonded": "Si to 1 Si", "bonded_on_the_clean_face": "Si to 3 Ni and 1 Si; H to 1 Ni (×2); Si to 2 Ni", "bonds_to_the_slab_Å": {"Si1–Si(l)": [2.35]}, "own_bonds_Å": {"Si1–H2": 1.5, "Si1–H3": 1.5, "Si1–Si4": 2.35, "Si4–H5": 1.5, "Si4–H6": 1.49, "Si4–H7": 1.5}, "bader_charge_e": 0.07, "bader_charges_e": {"Si1": 1.33, "H2": -0.64, "H3": -0.63, "Si4": 1.95, "H5": -0.65, "H6": -0.64, "H7": -0.65}, "work_function_eV": {"the_layer_alone": 4.92, "with_it": 4.64}, "wavenumbers_cm-1": "40 58 93 97 142 275 332 417 472 486 636 650 835 882 904 907 2116 2121 2134 2142 2151", "structure_Å": "Si1 0.00 0.00 3.70; H2 -1.25 0.81 3.89; H3 -0.07 -1.19 4.61; Si4 1.92 1.26 4.18; H5 2.07 2.36 3.17; H6 1.87 1.86 5.55; H7 3.12 0.37 4.08; Si(l) 0.25 -0.82 1.52"}, "notes_on_the_results": {"doubts": ["SiH3SiH2* moves an atom of the slab or the layer by 0.84 Å, so it doesn't simply lie on the face as that was cut."]}, "run_times": ["a search for a fragment's layers with the learned potential PET-MAD (97 atoms): 3,870 s on 16 vCPUs (AMD EPYC).", "anneals by molecular dynamics, and relaxations with a learned potential, and not DFT (86 atoms): 100 s on one shared H100.", "relaxations with a learned potential, and not DFT, 2 runs (86 to 93 atoms): 1 to 15 s each on one shared H100.", "rev-vdW-DF2 relaxation of a slab in our DFT code, 8 runs (86 to 93 atoms): 56 to 206 s each on 16 vCPUs (AMD EPYC, Intel Xeon).", "rev-vdW-DF2 single point on a slab in our DFT code, with a search for lower electronic states, 4 runs (86 to 93 atoms): 45 to 583 s each on 16 vCPUs (AMD EPYC, Intel Xeon).", "a search for a fragment's poses with the learned potential PET-MAD (93 atoms): 213 s on 16 vCPUs (AMD EPYC).", "r²SCAN+rVV10 single point on a slab in our DFT code, with a search for lower electronic states, 2 runs (86 to 93 atoms): 115 to 308 s each on 16 vCPUs (AMD EPYC, Intel Xeon).", "optB88-vdW single point on a slab in our DFT code, with a search for lower electronic states, 2 runs (86 to 93 atoms): 60 to 66 s each on 16 vCPUs (AMD EPYC, Intel Xeon).", "RPBE single point on a slab in our DFT code, with a search for lower electronic states, 2 runs (86 to 93 atoms): 58 to 84 s each on 16 vCPUs (AMD EPYC, Intel Xeon).", "rev-vdW-DF2 force constants of an adsorbate by finite differences in our DFT code, 2 runs (93 atoms): 271 to 460 s each on 16 vCPUs (AMD EPYC, Intel Xeon)."]}